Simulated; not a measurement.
{"formula": "Ag2MgSnTe4", "space_group": "I-4", "property": "lattice thermal conductivity", "of": {"temperature_K": 300}, "method": {"name": "the phonons' Boltzmann equation with three-phonon, four-phonon and isotope scattering, and wave-like tunnelling between branches, on forces from r²SCAN+rVV10", "program": "The DFT code, phono3py 4.13 and FourPhonon 1.3, with our own scripts for the force constants", "known_error": "In our test of r²SCAN near 300 K on 7 crystals with such strongly damped phonons, it was typically a factor of 1.4 from the measured value, and mostly too low."}, "notes": ["The crystal is taken as perfectly ordered, and any mixing of its elements on one kind of site, as in a solid solution, would usually lower the conductivity, and greatly if their masses differ widely.", "The conductivity is a mean over directions, for the perfect lattice as it is at 0 K, whether or not that survives to this temperature.", "The force constants were fitted to the forces in 178 randomly displaced supercells, with Born charges found by perturbation theory with r²SCAN.", "The strongest bonds set the cubic forces' share, which says little of a loosely held atom.", "The carriers' medians are weighted by the heat that each mode carries, and that of the free path needn't be the product of the other two. These medians follow whichever modes still carry the heat, so more scattering can raise them.", "Branches are counted from the lowest at each wavevector.", "The phonons' mesh has 1,210 wavevectors, and a listed mode's share of the heat is that of all its equivalent wavevectors together. The modes nearest Γ also stand for the longer waves that the mesh misses, so their shares, and those of the lowest frequencies, depend on the mesh. The four-phonon rates are sampled at random, so the lifetime and share of a mode that is scattered mostly that way can be far off.", "Tunnelling between branches is in the conductivity, and is left out of the shares of the heat and of the medians.", "The grains' walls are taken to scatter every phonon. The values by axis within one grain have the bulk crystal's tunnelling.", "An element's sites are numbered in the order in which the structure lists them.", "Wavevectors q are in the reciprocal axes of the conventional cell.", "The values leave out spin–orbit coupling.", "The remaining notes are on the crystal's structure and ground state.", "r²SCAN+rVV10 puts Cu's and Ag's filled d levels too high, so such a compound's gap is typically 0.6 to 1.1 eV too narrow, and can close.", "With spin–orbit coupling a gap in r²SCAN+rVV10 is usually too narrow, so it needn't be nearer the real one than the gap without."], "caution": "Some of these results are doubtful; see the notes after them.", "values": {"conductivity_W_per_m_K": 1.1, "conductivity_by_axis_W_per_m_K": {"a": 1.1, "b": 1.1, "c": 1.0}, "isotopically_pure_conductivity_W_per_m_K": 1.1, "conductivity_in_100_nm_grains_W_per_m_K": 0.66, "conductivity_by_axis_within_one_100_nm_grain_W_per_m_K": {"a": 0.69, "b": 0.69, "c": 0.61}, "frequency_below_which_heat_is_carried_in_100_nm_grains_cm-1": {"50%": 25, "90%": 68}, "percent_of_heat_by_the_lowest_three_branches_in_100_nm_grains": 54, "lattice_thermal_diffusivity_mm2_per_s": 0.87, "isochoric_heat_capacity_MJ_per_m3_K": 1.21, "heat_carriers": {"median_free_path_nm": 55, "median_speed_km_per_s": 1.4, "median_lifetime_ps": 35, "percent_of_heat_capacity_that_carries_half_the_heat": 0.43}, "frequency_below_which_heat_is_carried_cm-1": {"50%": 16, "90%": 54}, "percent_of_heat_by_frequency_cm-1": {"0 to 10": 23, "10 to 20": 37, "20 to 30": 12, "30 to 40": 10, "40 to 50": 7, "50 to 60": 2, "60 to 70": 4, "70 to 80": 3, "over 80": 3}, "percent_of_heat_by_branch": {"1": 32, "2": 29, "3": 9, "4": 4, "5": 9, "6": 4, "7 to 24": 13}, "modes_that_carry_the_most_heat": [{"branch": 2, "at": "q = (1/11, 0, 0)", "equivalent_wavevectors": 4, "frequency_cm-1": 8, "speed_km_per_s": 1.7, "lifetime_ps": 240, "percent_of_heat": 6.1}, {"branch": 1, "at": "q = (1/11, 0, 0)", "equivalent_wavevectors": 4, "frequency_cm-1": 8, "speed_km_per_s": 1.7, "lifetime_ps": 210, "percent_of_heat": 5.7}, {"branch": 1, "at": "q = (1/11, 0, 1/5)", "equivalent_wavevectors": 8, "frequency_cm-1": 8, "speed_km_per_s": 1.1, "lifetime_ps": 200, "percent_of_heat": 4.2}, {"branch": 2, "at": "q = (1/11, 0, 1/5)", "equivalent_wavevectors": 8, "frequency_cm-1": 13, "speed_km_per_s": 1.7, "lifetime_ps": 79, "percent_of_heat": 4.0}, {"branch": 3, "at": "q = (0, 0, 1/5)", "equivalent_wavevectors": 2, "frequency_cm-1": 16, "speed_km_per_s": 3.0, "lifetime_ps": 78, "percent_of_heat": 3.8}, {"branch": 2, "at": "q = (1/11, 1/11, 0)", "equivalent_wavevectors": 4, "frequency_cm-1": 12, "speed_km_per_s": 1.7, "lifetime_ps": 110, "percent_of_heat": 2.8}, {"branch": 2, "at": "q = (1/11, 1/11, 1/5)", "equivalent_wavevectors": 8, "frequency_cm-1": 11, "speed_km_per_s": 1.3, "lifetime_ps": 100, "percent_of_heat": 2.5}, {"branch": 1, "at": "q = (0, 0, 1/5)", "equivalent_wavevectors": 2, "frequency_cm-1": 9, "speed_km_per_s": 1.6, "lifetime_ps": 160, "percent_of_heat": 2.4}], "heat_capacity_weighted_anharmonic_linewidth_percent_of_frequency": 4.8, "cubic_forces_at_classical_thermal_displacements_percent_of_harmonic": 23, "four_phonon_percent_of_heat_carrying_phonons_scattering": 32, "tunnelling_percent_of_conductivity": 7}, "structure": {"cell": {"a": 6.453, "c": 12.691}, "sites": [["Ag", "2a", 0, 0, 0], ["Ag", "2c", 0, 0.5, 0.25], ["Mg", "2b", 0, 0, 0.5], ["Sn", "2d", 0, 0.5, 0.75], ["Te", "8g", 0.2481, 0.2499, 0.8759]], "relaxed_in": "r²SCAN+rVV10", "starting_structure": "a calculated one from the Alexandria database"}, "ground_state": {"method": "r²SCAN+rVV10", "program": "dft", "energy_above_hull_meV_per_atom": 35, "magnetic_order": "none"}, "notes_on_the_results": {"notes": ["The conductivity would be 55% higher without four-phonon scattering, and 1% lower in the relaxation-time approximation.", "Our own correction for the longest sound waves, which phono3py's mesh samples poorly, gives 15% of the conductivity.", "Tunnelling isn't calculated again for the mean values without four-phonon scattering, with one isotope of each element and in grains, but is held at 0.08 W/(m K).", "By the fitted force constants, the lowest optical mode at Γ is 24 cm⁻¹, moving the atoms mostly perpendicular to c, with 52% of its kinetic energy on Ag (28% on Ag2 and 25% on Ag1) and 44% on Te; and the lowest mode of the waves that double the cell, at q = (1/2, 1/2, 0), is 22 cm⁻¹, with 49% of its kinetic energy on Ag (36% on Ag1 and 13% on Ag2) and 48% on Te. Under 40 cm⁻¹ the fit can be off by tens of cm⁻¹, and can hide a weak instability.", "At 300 K its phonons are strongly damped. Heat then also shifts their frequencies, which is left out, and can change the value by a third or more.", "A separate calculation of its harmonic spectrum, by frozen waves, found no imaginary mode at its own wavevectors."]}, "run_times": {"this_property": ["Drawing of randomly displaced supercells: 2 s on 4 vCPUs (AMD EPYC).", "r²SCAN+rVV10 single point, 162 runs: from 10 s (32 atoms, 2×2×2 k-mesh) to 36 s (40 atoms, 16 k-points) on 16 vCPUs (AMD EPYC), summing to 43 min.", "r²SCAN+rVV10 single point, 20 runs (24 atoms, 9 k-points): 22 to 30 s each on 4 vCPUs (AMD EPYC), summing to 9.1 min.", "r²SCAN DFPT permittivity and Born charges with their ground state (8 atoms, 128 k-points, further k-points of its own for the field's response): 57 s on 16 vCPUs (AMD EPYC).", "phono3py and FourPhonon, phonon Boltzmann transport with three-phonon scattering and randomly sampled four-phonon processes, after a fit of force constants to given forces (8 atoms, 1,210 three-phonon q-points): 2.4 min on 16 vCPUs (Intel Xeon).", "Together these used 13 vCPU-hours."]}}